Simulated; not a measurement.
{"formula": "LiTl2MnCl6", "space_group": "P-3m1", "property": "band gap", "method": {"name": "HSE06, without phonons or spin–orbit coupling", "program": "The DFT code, with its own PAW data", "known_error": "In our tests on 44 magnetic insulators of 3d metals, HSE06 missed the measured gap, mostly an edge of absorption, by 0.7 eV on average, and was usually too wide."}, "notes": ["Spin–orbit coupling, which is left out, may narrow or close this gap.", "In our tests on 202 insulators with thallium, it took 0.15 eV off the gap in the median, and up to 1.0.", "HSE06 can hold up moments and open a false gap in a compound that is really a metal, as many with one d electron or a mixed valence are.", "HSE06 with spin–orbit coupling isn't set up here for magnets.", "The remaining notes are on the crystal's structure and ground state.", "r²SCAN+U+rVV10 can choose the wrong magnetic order, or give one to a crystal that really has none."], "caution": "The crystal's structure or ground state is in some doubt; see the notes after the results.", "values": {"band_gap_eV": 0.89, "gap_type": null, "least_direct_gap_eV": null, "band_gap_with_spin_orbit_eV": null, "sizes_of_the_largest_moments_within_atomic_spheres_μB": {"Mn": 3.92}}, "structure": {"cell": {"a": 6.796, "c": 5.948}, "sites": [["Li", "1a", 0, 0, 0], ["Tl", "2d", "1/3", "2/3", 0.2736], ["Mn", "1b", 0, 0, 0.5], ["Cl", "6i", 0.165, 0.835, 0.7363]], "relaxed_in": "r²SCAN+U+rVV10 (U = 1.7 eV on Mn)", "starting_structure": "a calculated one from the Alexandria database"}, "ground_state": {"method": "r²SCAN+U+rVV10", "program": "dft", "energy_above_hull_meV_per_atom": 51, "band_gap_eV": 0.0, "band_gap_with_spin_orbit_eV": 0.0, "magnetic_order": "ferromagnetic", "kind_of_order_is_decided_in_this_method": false}, "notes_on_the_results": {"notes": ["By itself the majority spin has a gap of 0.89 eV, and the minority spin one of 4.39.", "The band edges were sought over the whole zone, but the least direct gap wasn't.", "HSE06's state is the lowest that the DFT code found in a search among other orbitals, spin states and valences, in the ground state's cell and magnetic order.", "It lies 17 meV per atom below the state that HSE06 reaches without a search, which has no gap.", "Its orbitals appear to be complex ones, which carry currents even without spin–orbit coupling, since the DFT code gave up the symmetry between k and −k for them.", "Exact exchange can favour those in a structure that is held symmetric, whereas a distortion might favour real orbitals, with another gap.", "The search can miss a lower state, and doesn't try orders of the charges or orbitals that need a larger cell.", "The gap is from a k-mesh of 80 points, and changes by under 1% on one of 252.", "The structure was relaxed as a metal's, since r²SCAN+U+rVV10 leaves it no gap.", "The remaining notes are on the crystal's structure and ground state.", "The magnetic order is undecided, since the lowest states are too close to rank with confidence.", "The Mn ions lie on a symmetry axis and, by a rough count from the net moment, may have their d level partly filled. Uniform strains that split it led to no clearly lower state, but no run started from a Jahn–Teller distortion that alternates from ion to ion. So r²SCAN+U+rVV10 could have missed a gap that needs such a distortion, or an order of the orbitals or charges.", "The crystal comes out as a metal with its U, which suits insulators: a U favours moments, and an order of charges or orbitals that would open a gap can be missed."]}, "run_times": {"this_property": ["HSE06 single point (10 atoms, 80 k-points, spin-polarised): 81 s on 16 vCPUs (Intel Xeon).", "HSE06 search for a lower state of the electrons (10 atoms, 80 k-points, spin-polarised): 8.7 min on 16 vCPUs (Intel Xeon).", "HSE06 single point with a search for the band edges (10 atoms, 80 k-points, spin-polarised): 2.5 min on 16 vCPUs (Intel Xeon).", "HSE06 single point with a search for the band edges, on a denser k-mesh (10 atoms, 252 k-points, spin-polarised): 3.6 min on 16 vCPUs (Intel Xeon).", "Together these used 4.3 vCPU-hours."]}}